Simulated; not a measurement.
{"formula": "PTeCl9", "space_group": "Ima2", "property": "Bader charges", "method": {"name": "r²SCAN+rVV10, with Bader's analysis of the density", "program": "our DFT code", "known_error": "In our tests on over 100 crystals, our DFT code's and VASP's mean charges of an element differed by 0.01 e in the median, and by about 0.3 e at most, in perchlorates, where our DFT code's match a calculation with all the electrons."}, "notes": ["Sites are numbered by element in the order of the structure's list, and are given only where an element's atoms differ by 0.05 e or more.", "A Bader charge is not an oxidation state: in a salt it's usually smaller, and in an alloy it also counts how the atoms share the space.", "Our own script averages the atoms' charges, and gives any maximum of the density on a bond between two like atoms of a non-metal or metalloid to those atoms.", "The values leave out spin–orbit coupling.", "The remaining notes are on the crystal's structure and ground state.", "The gap of a halide in r²SCAN+rVV10 is typically 25 to 35% too narrow, by our tests."], "values": {"mean_charges_e": {"P": 2.96, "Te": 1.86, "Cl": -0.54}, "charges_of_unlike_sites_e": {"Cl1": -0.48, "Cl2": -0.5, "Cl3": -0.48, "Cl4": -0.58, "Cl5": -0.47, "Cl6": -0.6, "Cl7": -0.54, "Cl8": -0.53, "Cl9": -0.53, "Cl10": -0.53, "Cl11": -0.58, "Cl12": -0.56}, "mean_basin_volumes_Å3": {"P": 5.9, "Te": 17.5, "Cl": 30.9}}, "structure": {"cell": {"a": 16.646, "b": 12.184, "c": 11.989}, "sites": [["P", "8c", 0.0094, 0.2237, 0], ["Te", "4b", 0.25, 0.035, 0.2921], ["Te", "4b", 0.25, 0.5984, 0.2144], ["Cl", "4b", 0.25, 0.0987, 0.7195], ["Cl", "4b", 0.25, 0.1252, 0.1121], ["Cl", "4b", 0.25, 0.199, 0.4011], ["Cl", "4b", 0.25, 0.5828, 0.9836], ["Cl", "4b", 0.25, 0.6105, 0.4129], ["Cl", "4b", 0.25, 0.6732, 0.6932], ["Cl", "8c", 0.0525, 0.6304, 0.6006], ["Cl", "8c", 0.0635, 0.6848, 0.9145], ["Cl", "8c", 0.0721, 0.1293, 0.9004], ["Cl", "8c", 0.0822, 0.1836, 0.5855], ["Cl", "8c", 0.098, 0.5884, 0.2159], ["Cl", "8c", 0.0985, 0.0462, 0.2895]], "relaxed_in": "r²SCAN+rVV10", "starting_structure": "a measured one from the Crystallography Open Database"}, "ground_state": {"method": "r²SCAN+rVV10", "program": "our DFT code", "energy_above_hull_meV_per_atom": 0, "magnetic_order": "none"}, "run_times": {"this_property": ["Our DFT code, r²SCAN+rVV10 single point with Bader charges (44 atoms, 45 k-points): 73 s on 16 vCPUs (AMD EPYC)."]}}